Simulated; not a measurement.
{"formula": "Ba6Te3SeS2", "space_group": "C2/m", "property": "point defect", "of": {"defect": "interstitial H"}, "method": {"name": "r²SCAN+rVV10 supercell at one k-point, searched from several starting structures in PBEsol, corrected for its size, and set against HSE06's band edges", "program": "VASP 6.6.1, with our DFT code for the band edges and the permittivity, and pydefect 0.10.1 for the correction", "known_error": "Hydrogen's levels were 0.07 eV from measured ones on average in eight semiconductors; formation energies were 0.5 eV off for Schottky and Frenkel pairs, nearly all in halides, and a like calculation of neutral oxygen vacancies was 0.8 eV off."}, "notes": ["Charges from +1 to −1 were calculated, in a supercell of 48 atoms whose images lie 12.6 Å apart. There, at one mean-value k-point, away from Γ, VASP relaxed twelve defect structures with PBEsol, and then, with r²SCAN+rVV10, the best at each charge that the defect held. A relaxation stops, often at its first step in the second functional, once it is predicted to gain under 4 meV more in the first or 8 meV in the second, and that gain is counted. One that runs out of steps may have up to 50 meV left. The size correction (after Kumagai and Oba) uses a static permittivity of 12.1 to 12.3 by axis.", "H₂ is taken as no richer than at 1000 K and 1 bar, and all else is at 0 K. Steam and hydrogen's other gaseous compounds are counted only as solids at 0 K, so in a crystal that hydrogen reduces easily the true formation energy is higher.", "Only its likeliest places were calculated, so a lower one may have been missed. Only the nearest neighbours are listed, so longer bonds may be left out.", "The remaining notes are on the crystal's structure and ground state.", "The gap in r²SCAN+rVV10 is typically 20 to 30% too narrow, by our tests.", "With spin–orbit coupling a gap in r²SCAN+rVV10 is usually too narrow, so it needn't be nearer the real one than the gap without."], "values": {"host_band_gap_eV": 2.35, "stable_charges": [1, -1], "transition_levels": [{"charges": "+1/-1", "above_valence_band_eV": 1.27, "below_conduction_band_eV": 1.08}], "formation_energy_with_fermi_level_at_valence_band_top_eV": {"+1": 0.35, "0": 2.17, "-1": 2.89}, "formation_energy_with_fermi_level_in_mid_gap_eV": 1.53, "growth_for_these_energies": {"favours_the_defect": "most", "chemical_potentials_from_elements_at_0_K_eV": {"H": -0.71}, "in_equilibrium_with": ["H₂ gas at 1000 K and 1 bar"]}}, "structure": {"cell": {"a": 8.233, "b": 14.259, "c": 8.277, "beta": 109.37}, "sites": [["Ba", "4i", 0.2376, 0, 0.729], ["Ba", "8j", 0.246, 0.3306, 0.73], ["Te", "2a", 0, 0, 0], ["Te", "4g", 0, 0.3351, 0], ["Se", "2d", 0, 0.5, 0.5], ["S", "4h", 0, 0.167, 0.5]], "relaxed_in": "r²SCAN+rVV10", "starting_structure": "a calculated one from the Alexandria database"}, "ground_state": {"method": "r²SCAN+rVV10", "program": "our DFT code", "energy_above_hull_meV_per_atom": 26, "magnetic_order": "none"}, "notes_on_the_results": {"notes": ["Aligned by the mean electrostatic potential, HSE06's valence-band top lies 0.28 eV below r²SCAN+rVV10's, and its conduction-band bottom 0.24 eV above r²SCAN+rVV10's, whose gap is 1.83 eV with the supercell's settings. These values leave out spin–orbit coupling, which narrows the ground state's gap by 0.23 eV. Unless it is said below, a deep level stays put while those edges move, so its depth changes by that edge's shift.", "The level (+1/−1) takes more than one electron at once (negative U), and there the charge 0 lies 0.55 eV higher.", "At a charge of +1, it has 1 S at 1.36 Å. At a charge of −1, it has 4 Ba at 2.59 to 2.65 Å, 2 S at 3.11 Å and 1 Se at 3.12 Å."]}, "run_times": {"this_property": ["Our DFT code, r²SCAN single point, 2 runs (12 atoms): 15 s (3×3×3 k-mesh) and 36 s (100 k-points) on 4 vCPUs (AMD EPYC).", "Our DFT code, r²SCAN single point with band energies, 3 runs (12 atoms, 3×3×3 k-mesh): from 11 s (bands at 47 k-points) to 21 s (bands at 75 k-points) on 16 vCPUs (AMD EPYC), summing to 43 s.", "Our DFT code, HSE06 single point with band energies (12 atoms, 3×3×3 k-mesh, bands at 3 k-points): 3.8 min on 16 vCPUs (Intel Xeon).", "Our DFT code, r²SCAN single point with band energies (12 atoms, 36 k-points, bands at 4 k-points): 29 s on 4 vCPUs (Intel Xeon).", "Our DFT code, r²SCAN DFPT Γ-point phonons, permittivity and Born charges with their ground state (12 atoms, 32 k-points, further k-points of its own for the field's response): 98 s on 16 vCPUs (Intel Xeon).", "pydefect, finite-size charge corrections, 17 runs: 1 to 4 s each on 4 vCPUs, summing to 48 s.", "Its runs, timed or not, include those on the perfect crystal, and any on an element, but not those behind its hull of competing phases."]}}